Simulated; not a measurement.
{"formula": "Sr3CuGe2", "space_group": "Pnma", "property": "relaxed structure and formation energy", "method": {"name": "r²SCAN", "program": "dft", "known_error": "On alloys and other crystals with few anions or none in our tests, it missed measured formation enthalpies by 0.05 eV per atom and volumes by 1.5% on average. Its competing phases and elements may have used any of our builds. Put on one zero, their energies agreed within 0.13 meV per atom in nine of ten, but about one magnetic run in fifty ended in another state."}, "notes": ["A learned potential took the relaxation's first steps, and DFT finished it. No distortion of lower symmetry was looked for, except any that an order of spins or orbitals brings, so the crystal may be unstable against one.", "The hull is built from a list of measured and predicted phases of these elements, in the same method. Most of those were relaxed by a learned potential and then loosely by DFT, which in a few left the potential's cell as it was.", "In our tests the cohesive energies of 22 transition metals missed by 0.4 eV per atom on average, and a compound carries its elements' errors in proportion.", "The states at the Fermi level are averaged over about 0.1 eV.", "A label such as Sr1 counts that element's sites, in the structure's order.", "The formation energy is relative to fcc Sr (ferromagnetic in r²SCAN, unlike the real metal; the moments lower that metal by about 8 meV per Sr atom), fcc Cu and diamond Ge.", "Our list of phases has no other structure of this formula, so none was compared."], "values": {"formation_energy_eV_per_atom": -0.519, "energy_above_hull_meV_per_atom": 46, "cohesive_energy_eV_per_atom": 3.36, "band_gap_eV": 0.0, "states_at_fermi_level_per_eV_per_atom": 0.59, "unenhanced_sommerfeld_coefficient_mJ_per_K2_per_mol_of_atoms": 1.39, "density_g_per_cm3": 4.5, "volume_Å3_per_atom": 29.03, "magnetic_order": "none", "dimensions_of_bonding": 3, "is_polar": false, "nearest_neighbours_Å": {"Cu–Ge": 2.54, "Sr–Cu": 3.11}, "neighbours": {"Sr1": "1 Cu at 3.28 Å, 5 Ge (2 at 3.29, 2 at 3.35 and 1 at 3.56 Å) and 5 Sr (2 at 4.07, 1 at 4.16 and 2 at 4.17 Å)", "Sr2": "2 Cu at 3.11 Å, 4 Ge (2 at 3.17, 1 at 3.24 and 1 at 3.39 Å) and 5 Sr (1 at 3.96, 2 at 4.01 and 2 at 4.07 Å)", "Sr3": "3 Cu (2 at 3.22 and 1 at 3.23 Å), 5 Ge (1 at 3.23, 2 at 3.28 and 2 at 3.33 Å) and 6 Sr at 3.87 to 4.16 Å", "Cu": "3 Ge (1 at 2.54 and 2 at 2.56 Å) and 6 Sr at 3.11 to 3.28 Å", "Ge1": "1 Cu at 2.54 Å and 7 Sr at 3.17 to 3.56 Å", "Ge2": "2 Cu at 2.56 Å (115° apart) and 7 Sr at 3.23 to 3.39 Å"}, "lowest_mixture_of_other_formulas": [{"formula": "Sr2Ge", "space_group": "Pnma", "share_of_atoms": 0.5, "formation_energy_eV_per_atom": -0.649, "structure_is_from": "the Materials Project"}, {"formula": "SrGe", "space_group": "Cmcm", "share_of_atoms": 0.333, "formation_energy_eV_per_atom": -0.721, "structure_is_from": "the Materials Project"}, {"formula": "Cu", "share_of_atoms": 0.167}], "energy_above_that_mixture_meV_per_atom": 46}, "structure": {"cell": {"a": 12.519, "b": 4.317, "c": 12.893}, "sites": [["Sr", "4c", 0.0599, 0.25, 0.1254], ["Sr", "4c", 0.2051, 0.25, 0.8021], ["Sr", "4c", 0.3846, 0.25, 0.0548], ["Cu", "4c", 0.1308, 0.25, 0.3705], ["Ge", "4c", 0.2982, 0.25, 0.4824], ["Ge", "4c", 0.4631, 0.25, 0.8162]], "relaxed_in": "r²SCAN", "before_relaxation": {"source": "a calculated one from the Alexandria database", "space_group": "Pnma", "cell": {"a": 12.664, "b": 4.275, "c": 13.089}, "sites": [["Sr", "4c", 0.059, 0.25, 0.1261], ["Sr", "4c", 0.206, 0.25, 0.8011], ["Sr", "4c", 0.3839, 0.25, 0.0546], ["Cu", "4c", 0.1311, 0.25, 0.3721], ["Ge", "4c", 0.3003, 0.25, 0.4835], ["Ge", "4c", 0.4657, 0.25, 0.8163]]}}, "notes_on_the_results": {"notes": ["The relaxed crystal is itself among the listed phases, one from Alexandria.", "No lower state came from starting with parallel or opposed spins."]}, "run_times": {"relaxation_and_ground_state": ["The learned potential PET-MAD, first guess at the structure, which DFT may not use (24 atoms): 16 s on 4 vCPUs (AMD EPYC).", "r²SCAN single point, 2 runs (24 atoms): 52 s (48 k-points, light settings) and 73 s (12 k-points, spin-polarised) on 4 vCPUs (Intel Xeon).", "r²SCAN single point, 8 runs: from 22 s (24 atoms, 48 k-points, spin-polarised, light settings) to 86 s (48 atoms, 24 k-points, spin-polarised, light settings) on 16 vCPUs, summing to 5.4 min.", "r²SCAN relaxation (24 atoms, 48 k-points, 5 steps): 49 s on 16 vCPUs (Intel Xeon).", "r²SCAN single point with band energies (24 atoms, 84 k-points, bands at 92 k-points): 64 s on 16 vCPUs (Intel Xeon).", "Together these used 2.1 vCPU-hours."]}}